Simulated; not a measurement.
{"material": "amorphous SiO₂/largely crystalline HfO₂ with an oxide layer of 50% Al and 50% Sn", "family": "dipole layers between amorphous silica and largely crystalline hafnia", "design": {"dopant": "Al", "codopant": "Sn", "share": 50}, "added_cations_1e14_per_cm2": {"Al": 3.63, "Sn": 3.63}, "method": "Learned potentials made this structure. NEP89 quenched the two films, and PET-MAD relaxed them, and then, with every mass set to 25 u, melted the middle of the stack at 5000 K, held it at 3200 K for 4.5 ps, cooled it to 1400 K in 9 ps and then to 100 K, and relaxed it. r²SCAN at 500 eV (PAW, Γ point, dipole correction) then relaxed it for up to 12 steps, towards 0.12 eV/Å. Atoms tagged 0 stayed where the potentials put them, and those tagged 2 moved as one body. The undoped stacks' and crystalline oxides' values were calculated beforehand in the DFT code, with the same PAW files. A threshold shift is the vacuum step of a blank, which is the same stack with a layer of HfO₂, less this stack's.", "check_against_measurements": "This method missed its check: for six elements, differences between mean shifts were 0.32 V off, where 0.25 was allowed and predicting no change gives 0.44. That supports a large change's direction, and not its size. The other quantities are unchecked. Measured with Al alone, in other stacks: +40 mV for each 10¹⁴/cm² (Suarez-Segovia et al., IEEE Electron Device Letters), and +0.12 V for 0.56 nm of its oxide (Zheng et al., IEEE Transactions on Electron Devices, 2022). No measured shift was compared for Sn.", "limits": "There is no silicon channel, gate metal or fixed charge, and the layer was put at the interface by hand. The potentials have no explicit long-range electrostatics. PET-MAD's energies favour large dipoles more than r²SCAN's do, so it probably exaggerates differences between layers. The slab's free faces can set its gap. The melt's height is fixed by an assumed volume for each oxide, which the added thickness mostly repeats.", "note": "This is one small glass. Its step scatters from glass to glass by 0.6 to 1.2 V, depending on the layer, so only the mean of many is a prediction. A state's shares are as the DFT code divides it among the atoms, and another division would give other shares.", "zero_of_the_shifts": "The blank only adds HfO₂ to HfO₂, which should shift nothing, yet its vacuum step lies 0.26 ± 0.05 V from that of the stack with no layer, for an unknown cause. So the zero of these shifts is unsure by about that much, and those from the blank were mostly more negative than the measured ones.", "threshold_shift_of_all_cells_V": {"mean": 0.034, "standard_error": 0.079, "cells": 118, "mean_from_the_stack_with_no_layer": 0.298}, "r2SCAN": {"vacuum_step_hafnia_less_silica_eV": -0.996, "slab_gap_eV": 3.174, "highest_filled_state_shares": {"O": 0.96, "Si": 0.0, "Hf": 0.03, "Al": 0.0, "Sn": 0.01}, "lowest_empty_state_shares": {"O": 0.55, "Si": 0.04, "Hf": 0.04, "Al": 0.02, "Sn": 0.35}, "threshold_shift_V": -0.932, "largest_force_left_eV_per_angstrom": 0.067, "dopants": {"Al": {"effective_coordination_number": 4.18, "oxygen_bond_angstrom": 1.774, "share_of_its_oxygens_on_Si": 0.25, "share_of_its_oxygens_on_Hf": 0.62}, "Sn": {"effective_coordination_number": 4.97, "oxygen_bond_angstrom": 2.026, "share_of_its_oxygens_on_Si": 0.24, "share_of_its_oxygens_on_Hf": 0.67}}, "Si_O_Si_bridges": 44, "oxygens_on_one_Si": 8, "O_O_bonds": 0}, "structure_from_the_learned_potentials": {"cell_angstrom": [10.5, 10.5, 28.0], "elements": "O O O O Si O O Si Si Si O O Si O O O O Si Si O O O O O Si Si O Si O O O O O Si Si Si O Si Si Si Si O O O O O O Si O O O O O O O O O O Si Si Si O O Si O O Si O O O Si O O O O O Hf O O Hf O O O O Hf O O O O O O O Hf O Hf O Hf O O Hf O O Hf Hf Hf Hf O Hf Hf O O Hf O O Hf O O O O O O Hf Hf O Hf O O O O O Hf Hf Hf O O Hf O Hf O O Hf O O O O O Al O O O Al Sn Sn Sn Sn O O O O Al O O O O Al O", "tags": "1011010000011000100100010110010101111111100011011001010111101110100100012111122221221221111122111222111211122112121221212111211212122222122112221111111111111111111111", "positions_angstrom": [[1.213, 6.008, 10.598], [8.428, 9.501, 7.164], [1.232, 2.547, 9.34], [0.293, 9.585, 17.341], [6.46, 1.243, 5.687], [7.29, 6.24, 10.503], [7.334, 5.438, 5.404], [0.918, 10.482, 6.202], [5.293, 10.36, 7.932], [8.407, 6.592, 5.863], [3.147, 2.494, 5.77], [9.462, 5.26, 11.818], [7.245, 7.834, 10.849], [2.041, 4.934, 5.741], [6.105, 4.55, 7.654], [6.341, 0.931, 7.28], [4.985, 10.229, 9.519], [0.314, 2.493, 8.014], [7.405, 8.448, 7.859], [1.608, 9.827, 9.912], [0.814, 1.424, 6.924], [8.409, 8.034, 5.032], [5.873, 8.886, 7.471], [4.772, 4.86, 10.205], [0.693, 5.272, 6.608], [4.894, 9.726, 11.082], [5.545, 0.374, 11.951], [3.574, 0.929, 5.816], [9.287, 2.164, 8.407], [5.488, 2.671, 9.19], [3.861, 0.274, 7.291], [3.361, 9.505, 11.67], [2.281, 0.068, 5.304], [0.417, 9.372, 8.947], [3.945, 3.608, 14.235], [0.611, 5.214, 11.892], [5.943, 3.034, 11.719], [0.38, 6.381, 9.248], [9.047, 1.222, 9.713], [8.504, 5.195, 10.47], [1.9, 10.196, 11.47], [7.872, 6.982, 7.355], [10.147, 10.115, 5.253], [5.003, 0.852, 5.017], [5.745, 8.336, 11.254], [10.42, 7.905, 9.321], [0.218, 3.897, 7.273], [6.665, 2.646, 10.303], [2.108, 1.327, 11.519], [9.927, 5.966, 5.837], [1.153, 6.205, 7.836], [5.887, 5.55, 12.809], [7.592, 0.254, 5.027], [2.518, 3.122, 14.752], [3.555, 4.084, 7.781], [7.512, 1.252, 10.2], [3.77, 4.126, 12.684], [7.838, 3.761, 10.176], [1.023, 2.335, 10.929], [6.264, 4.364, 6.022], [5.108, 4.525, 11.838], [9.658, 10.309, 9.336], [9.548, 5.459, 9.255], [4.898, 4.13, 8.695], [9.954, 1.698, 11.072], [6.743, 2.852, 5.573], [3.355, 4.049, 6.155], [1.04, 3.666, 11.776], [0.94, 9.397, 7.406], [4.732, 4.597, 5.467], [8.635, 9.6, 5.555], [7.558, 8.58, 9.443], [4.651, 9.534, 21.167], [8.137, 8.809, 17.142], [0.872, 2.064, 17.008], [6.005, 7.756, 18.919], [7.262, 2.344, 15.474], [7.42, 0.788, 22.927], [2.122, 9.532, 20.961], [0.88, 2.535, 22.549], [7.419, 7.79, 22.939], [8.903, 5.921, 17.467], [7.419, 4.283, 22.933], [4.976, 4.288, 22.975], [6.978, 9.326, 15.476], [4.976, 7.782, 22.978], [4.655, 2.537, 21.162], [8.541, 7.782, 19.339], [8.555, 0.712, 19.152], [8.554, 4.275, 19.332], [3.24, 4.312, 19.267], [3.512, 6.076, 17.452], [6.125, 2.535, 22.556], [9.898, 9.534, 21.17], [4.61, 4.338, 17.563], [6.016, 4.236, 19.04], [7.227, 2.562, 18.864], [4.978, 0.787, 22.978], [7.371, 6.043, 20.978], [6.123, 9.534, 22.559], [0.008, 1.698, 14.46], [3.228, 7.825, 19.286], [9.81, 0.85, 17.486], [0.874, 6.035, 22.552], [1.906, 2.533, 18.81], [1.819, 9.579, 18.866], [0.745, 4.319, 18.58], [3.536, 7.785, 21.447], [6.119, 6.036, 22.559], [0.039, 4.233, 15.856], [8.594, 9.644, 14.047], [8.784, 7.786, 21.46], [3.486, 2.521, 17.444], [7.369, 9.536, 20.974], [7.276, 5.994, 18.792], [4.654, 6.037, 21.159], [10.232, 4.289, 22.98], [8.244, 0.65, 16.21], [2.173, 7.788, 22.925], [6.044, 0.836, 19.177], [9.9, 6.038, 21.166], [1.987, 6.094, 18.804], [7.151, 9.489, 18.858], [3.241, 0.792, 19.34], [3.54, 4.286, 21.444], [3.301, 9.626, 17.4], [9.98, 7.504, 14.794], [2.126, 2.537, 20.961], [5.97, 2.438, 17.103], [2.173, 4.282, 22.918], [4.56, 7.883, 17.484], [3.541, 0.785, 21.444], [8.787, 4.287, 21.459], [10.233, 0.786, 22.978], [9.902, 2.539, 21.166], [0.878, 9.532, 22.551], [0.738, 0.854, 19.153], [8.79, 0.786, 21.456], [2.173, 0.783, 22.915], [7.341, 4.284, 15.152], [9.842, 7.767, 17.627], [2.123, 6.041, 20.965], [10.23, 7.783, 22.983], [7.375, 2.541, 20.972], [7.377, 7.458, 14.461], [8.672, 2.829, 17.321], [8.794, 7.961, 13.571], [5.22, 2.589, 14.222], [6.088, 5.831, 17.115], [0.713, 7.756, 19.128], [6.051, 1.379, 13.199], [9.555, 0.639, 13.197], [4.57, 0.815, 17.764], [0.56, 5.965, 15.111], [6.162, 5.913, 14.891], [6.115, 0.43, 14.746], [5.269, 7.809, 15.607], [4.462, 4.736, 15.34], [1.016, 6.652, 16.917], [0.972, 2.752, 15.385], [7.84, 1.784, 13.401], [5.812, 9.756, 17.242], [8.439, 8.079, 11.884], [1.206, 5.758, 13.279], [9.674, 4.308, 17.673], [0.602, 9.936, 12.44]]}, "structure_after_r2SCAN": {"cell_angstrom": [10.5, 10.5, 28.0], "elements": "O O O O Si O O Si Si Si O O Si O O O O Si Si O O O O O Si Si O Si O O O O O Si Si Si O Si Si Si Si O O O O O O Si O O O O O O O O O O Si Si Si O O Si O O Si O O O Si O O O O O Hf O O Hf O O O O Hf O O O O O O O Hf O Hf O Hf O O Hf O O Hf Hf Hf Hf O Hf Hf O O Hf O O Hf O O O O O O Hf Hf O Hf O O O O O Hf Hf Hf O O Hf O Hf O O Hf O O O O O Al O O O Al Sn Sn Sn Sn O O O O Al O O O O Al O", "tags": "1011010000011000100100010110010101111111100011011001010111101110100100012111122221221221111122111222111211122112121221212111211212122222122112221111111111111111111111", "positions_angstrom": [[1.221, 5.94, 10.511], [8.428, 9.501, 7.164], [1.236, 2.557, 9.336], [0.352, 9.69, 17.084], [6.46, 1.243, 5.687], [7.275, 6.256, 10.456], [7.334, 5.438, 5.404], [0.918, 10.482, 6.202], [5.293, 10.36, 7.932], [8.407, 6.592, 5.863], [3.147, 2.494, 5.77], [9.455, 5.218, 11.737], [7.286, 7.846, 10.831], [2.041, 4.934, 5.741], [6.105, 4.55, 7.654], [6.341, 0.931, 7.28], [4.97, 10.188, 9.501], [0.314, 2.493, 8.014], [7.405, 8.448, 7.859], [1.638, 9.835, 9.893], [0.814, 1.424, 6.924], [8.409, 8.034, 5.032], [5.873, 8.886, 7.471], [4.791, 4.914, 10.145], [0.693, 5.272, 6.608], [4.904, 9.741, 11.072], [5.474, 0.494, 11.843], [3.574, 0.929, 5.816], [9.287, 2.164, 8.407], [5.46, 2.662, 9.184], [3.861, 0.274, 7.291], [3.38, 9.476, 11.661], [2.281, 0.068, 5.304], [0.435, 9.373, 8.949], [3.962, 3.695, 14.106], [0.6, 5.194, 11.809], [5.968, 3.1, 11.67], [0.358, 6.388, 9.216], [9.048, 1.216, 9.696], [8.484, 5.204, 10.402], [1.929, 10.186, 11.455], [7.872, 6.982, 7.355], [10.147, 10.115, 5.253], [5.003, 0.852, 5.017], [5.834, 8.411, 11.321], [10.429, 7.914, 9.335], [0.218, 3.897, 7.273], [6.669, 2.656, 10.263], [2.139, 1.321, 11.494], [9.927, 5.966, 5.837], [1.153, 6.205, 7.836], [5.892, 5.64, 12.696], [7.592, 0.254, 5.027], [2.526, 3.213, 14.584], [3.555, 4.084, 7.781], [7.516, 1.258, 10.181], [3.773, 4.202, 12.557], [7.827, 3.772, 10.083], [1.049, 2.328, 10.92], [6.264, 4.364, 6.022], [5.13, 4.59, 11.757], [9.674, 10.311, 9.332], [9.513, 5.491, 9.186], [4.898, 4.13, 8.695], [9.968, 1.692, 11.055], [6.743, 2.852, 5.573], [3.355, 4.049, 6.155], [1.039, 3.645, 11.791], [0.94, 9.397, 7.406], [4.732, 4.597, 5.467], [8.635, 9.6, 5.555], [7.564, 8.609, 9.432], [4.726, 9.631, 20.911], [8.171, 8.872, 16.898], [0.93, 2.168, 16.803], [6.072, 7.844, 18.671], [7.345, 2.455, 15.283], [7.495, 0.884, 22.671], [2.197, 9.629, 20.705], [0.955, 2.631, 22.293], [7.494, 7.887, 22.682], [8.996, 6.018, 17.229], [7.494, 4.38, 22.677], [5.051, 4.385, 22.719], [6.984, 9.391, 15.269], [5.051, 7.879, 22.722], [4.73, 2.633, 20.906], [8.614, 7.89, 19.083], [8.623, 0.804, 18.911], [8.641, 4.367, 19.074], [3.308, 4.393, 19.027], [3.604, 6.173, 17.259], [6.2, 2.632, 22.3], [9.973, 9.63, 20.914], [4.685, 4.423, 17.368], [6.098, 4.334, 18.832], [7.291, 2.654, 18.631], [5.053, 0.884, 22.722], [7.446, 6.14, 20.722], [6.198, 9.631, 22.303], [-0.021, 1.772, 14.346], [3.289, 7.944, 19.037], [9.869, 0.944, 17.248], [0.949, 6.132, 22.296], [1.975, 2.626, 18.569], [1.868, 9.672, 18.617], [0.818, 4.42, 18.34], [3.612, 7.881, 21.191], [6.194, 6.132, 22.303], [0.056, 4.324, 15.654], [8.588, 9.709, 13.852], [8.859, 7.883, 21.204], [3.554, 2.62, 17.195], [7.444, 9.633, 20.718], [7.361, 6.104, 18.547], [4.729, 6.133, 20.903], [10.307, 4.385, 22.724], [8.27, 0.72, 16.019], [2.248, 7.885, 22.669], [6.102, 0.936, 18.929], [9.975, 6.135, 20.91], [2.051, 6.189, 18.57], [7.22, 9.587, 18.618], [3.311, 0.891, 19.079], [3.615, 4.383, 21.188], [3.343, 9.727, 17.144], [10.038, 7.612, 14.728], [2.201, 2.634, 20.705], [6.036, 2.55, 16.889], [2.248, 4.378, 22.662], [4.592, 7.997, 17.279], [3.616, 0.882, 21.188], [8.862, 4.384, 21.202], [10.308, 0.883, 22.722], [9.977, 2.635, 20.91], [0.953, 9.629, 22.295], [0.8, 0.945, 18.92], [8.865, 0.883, 21.2], [2.248, 0.879, 22.659], [7.417, 4.381, 14.929], [9.907, 7.879, 17.355], [2.198, 6.138, 20.709], [10.306, 7.88, 22.726], [7.45, 2.637, 20.716], [7.449, 7.513, 14.31], [8.735, 2.92, 17.079], [8.879, 8.024, 13.469], [5.227, 2.677, 14.11], [6.186, 5.889, 16.885], [0.774, 7.859, 18.878], [6.038, 1.473, 13.08], [9.564, 0.705, 13.069], [4.63, 0.915, 17.506], [0.624, 6.053, 14.961], [6.215, 5.99, 14.729], [6.11, 0.497, 14.583], [5.314, 7.873, 15.399], [4.484, 4.836, 15.177], [1.142, 6.768, 16.702], [0.984, 2.851, 15.196], [7.845, 1.845, 13.236], [5.845, 9.838, 17.038], [8.559, 8.038, 11.78], [1.209, 5.863, 13.13], [9.731, 4.399, 17.465], [0.617, 9.955, 12.407]]}, "run_times": ["melt and quench of 2 cells with the learned potential PET-MAD, 64 runs (166 atoms): 2,218 to 4,771 s each on 4 vCPUs (AMD EPYC, Intel Xeon).", "r²SCAN relaxation, 128 runs (166 atoms): 93 to 1,556 s each on 16 vCPUs (AMD EPYC, Intel Xeon).", "HSE06 single point, 4 runs (166 atoms): 420 to 564 s each on 16 vCPUs (AMD EPYC)."]}